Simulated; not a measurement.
{"formula": "ScZn3", "space_group": "P6_3/mmc", "property": "Bader charges", "method": {"name": "r²SCAN, with Bader's analysis of the density", "program": "our DFT code", "known_error": "In our tests on over 100 crystals, our DFT code's and VASP's mean charges of an element differed by 0.01 e in the median, and by about 0.3 e at most, in perchlorates, where our DFT code's match a calculation with all the electrons."}, "notes": ["A Bader charge is not an oxidation state: in a salt it's usually smaller, and in an alloy it also counts how the atoms share the space.", "Our own script averages the atoms' charges, and gives any maximum of the density on a bond between two like atoms of a non-metal or metalloid to those atoms.", "Electrons between the atoms, as in an electride, count as an atom's unless the density has a maximum there."], "caution": "The crystal's structure or ground state is in some doubt; see the notes after the results.", "values": {"mean_charges_e": {"Sc": 1.48, "Zn": -0.49}, "mean_basin_volumes_Å3": {"Sc": 11.5, "Zn": 17.6}}, "structure": {"cell": {"a": 5.86, "c": 4.323}, "sites": [["Sc", "2c", "1/3", "2/3", 0.25], ["Zn", "6h", 0.8428, 0.6856, 0.25]], "relaxed_in": "r²SCAN", "starting_structure": "a calculated one from the Materials Project"}, "ground_state": {"method": "r²SCAN", "program": "our DFT code", "energy_above_hull_meV_per_atom": 30, "magnetic_order": "none"}, "notes_on_the_results": {"notes": ["The remaining notes are on the crystal's structure and ground state.", "The crystal lies 30 meV per atom above another structure of this formula, one built by analogy with a form of LuZn₃, in space group Pnma."]}, "run_times": {"this_property": ["Our DFT code, r²SCAN single point with Bader charges (8 atoms, 972 k-points): 29 s on 4 vCPUs (Intel Xeon)."]}}